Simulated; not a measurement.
{"formula": "MgZnSe2", "space_group": "R3m", "property": "point defect", "of": {"defect": "Se on Zn's site"}, "method": {"name": "r²SCAN+rVV10 supercell at one k-point, searched from several starting structures in PBEsol, corrected for its size, and set against HSE06's band edges", "program": "VASP 6.6.1, with our DFT code for the band edges and the permittivity, and pydefect 0.10.1 for the correction"}, "notes": ["Charges from +4 to −2 were calculated, in a supercell of 48 atoms whose images lie 10.8 Å apart. There, at one mean-value k-point, away from Γ, VASP relaxed 31 defect structures with PBEsol, and then, with r²SCAN+rVV10, the best at each charge that the defect held. A relaxation stops, often at its first step in the second functional, once it is predicted to gain under 4 meV more in the first or 8 meV in the second, and that gain is counted. One that runs out of steps may have up to 50 meV left. The size correction (after Kumagai and Oba) uses a static permittivity of 7.7 to 8.2 by axis.", "The remaining notes are on the crystal's structure and ground state.", "The gap in r²SCAN+rVV10 is typically 20 to 30% too narrow, by our tests."], "caution": "Some of these results are doubtful; see the notes after them.", "values": {"host_band_gap_eV": 2.77, "stable_charges": [2, 1, 0, -1, -2], "transition_levels": [{"charges": "+2/+1", "above_valence_band_eV": 0.28, "below_conduction_band_eV": 2.49}, {"charges": "+1/0", "above_valence_band_eV": 0.81, "below_conduction_band_eV": 1.96}, {"charges": "0/-1", "above_valence_band_eV": 1.9, "below_conduction_band_eV": 0.86}, {"charges": "-1/-2", "above_valence_band_eV": 2.17, "below_conduction_band_eV": 0.6}], "formation_energy_with_fermi_level_at_valence_band_top_eV": {"+2": 0.7, "+1": 0.98, "0": 1.79, "-1": 3.69, "-2": 5.86}, "formation_energy_with_fermi_level_in_mid_gap_eV": 1.79, "growth_for_these_energies": {"favours_the_defect": "most", "chemical_potentials_from_elements_at_0_K_eV": {"Se": -0.07, "Zn": -1.59}, "in_equilibrium_with": ["the phases into which the crystal would decompose, in its place", "solid MgSe from the Materials Project", "solid ZnSe from the Materials Project", "solid MgSe₂ from the Materials Project"]}, "opposite_growth": {"chemical_potentials_from_elements_at_0_K_eV": {"Se": -1.66, "Zn": 0.0}, "in_equilibrium_with": ["the phases into which the crystal would decompose, in its place", "elemental Zn", "solid ZnSe from the Materials Project"], "adds_to_formation_energy_eV": 3.18}, "unpaired_electrons": {"+2": 0, "+1": 1, "0": 0, "-1": 1, "-2": 0}, "capture_of_a_carrier": {"charge_before": -1, "captures": "hole", "zero_phonon_line_eV": 1.9, "relaxation_energy_eV": 0.81, "mean_phonon_energy_meV": 14, "huang_rhys_factor": 57.2, "classical_barrier_to_nonradiative_capture_eV": 0.36, "emission_peak_if_radiative_eV": 1.09, "emission_width_at_300_K_eV": 0.49}}, "structure": {"cell": {"a": 4.084, "c": 20.106}, "sites": [["Mg", "3a", 0, 0, 0], ["Zn", "3a", 0, 0, 0.5001], ["Se", "3a", 0, 0, 0.1279], ["Se", "3a", 0, 0, 0.6216]], "relaxed_in": "r²SCAN+rVV10", "starting_structure": "a calculated one from the Alexandria database"}, "ground_state": {"method": "r²SCAN+rVV10", "program": "our DFT code", "energy_above_hull_meV_per_atom": 32, "magnetic_order": "none"}, "notes_on_the_results": {"notes": ["Aligned by the mean electrostatic potential, HSE06's valence-band top lies 0.33 eV below r²SCAN+rVV10's, and its conduction-band bottom 0.21 eV above r²SCAN+rVV10's, whose gap is 2.22 eV with the supercell's settings. Unless it is said below, a deep level stays put while those edges move, so its depth changes by that edge's shift.", "At a charge of +2, it has 4 Se at 2.55 to 2.64 Å, where Zn had 4 Se at 2.44 to 2.48 Å. At a charge of +1, with one unpaired electron and 82% of the atoms' spin on two Se, it has 3 Se at 2.53 to 2.59 Å, where Zn had 4 Se at 2.44 to 2.48 Å (of which 1 Se is now 3.11 Å away), and lies 0.6 Å off the site. At a charge of 0, it has 3 Se at 2.54 to 2.59 Å, where Zn had 4 Se at 2.44 to 2.48 Å (of which 1 Se is now 3.41 Å away), and lies 0.9 Å off the site. At a charge of −1, with one unpaired electron and 54% of the atoms' spin on one Se, it has 2 Se at 2.50 to 2.72 Å and 1 Mg at 2.95 Å, where Zn had 4 Se at 2.44 to 2.48 Å (of which 2 Se are now 3.09 to 3.46 Å away), and lies 1.2 Å off the site. At a charge of −2, it has 1 Se at 2.42 Å, 1 Zn at 2.50 Å and 1 Mg at 2.64 Å, where Zn had 4 Se at 2.44 to 2.48 Å (of which 3 Se are now 3.04 to 3.76 Å away), and lies 1.8 Å off the site, and one Se atom has moved 1.3 Å away from the defect's site.", "These energies put the crystal 32 meV per atom above its competing phases of other formulas, so it is taken as level with them, which narrows the chemical potentials' range or fixes them.", "At a charge of −1 the defect can capture a hole from the valence-band top, which frees 1.90 eV. The atoms then move, by 12.8 amu^½ Å in mass-weighted distance, and give 0.81 eV to phonons, so the emission peaks at 1.09 eV. Of that relaxation, 0.10 eV is the correction for the cell's size, mostly for the ions' polarisation beyond it. The motion and its forces are only those within the cell. By the forces that set off that motion, the phonons' mean energy is 14 meV, and so the Huang–Rhys factor is 57. That makes the band 0.25 eV wide at half its height in the cold, and 0.49 eV at 300 K. The two states' parabolas cross 0.36 eV up, which is the classical barrier to capture without light. Any error in HSE06's gap passes into these energies. Stiff modes rule the phonons' mean energy, so the Huang–Rhys factor is a lower bound. In our tests in GaN, this method's emission peaks were 0.15 to 0.9 eV too low.", "That near the valence-band top, and at so high a charge, (+2/+1) may not lie in the gap at all, given the error of the correction for the cell's size.", "The level (+2/+1) lies inside r²SCAN's own valence band, and would leave the gap if it moved with that edge to HSE06's. Only the nearest neighbours are listed, so longer bonds may be left out. HSE06 often makes so wide a gap too narrow, by a few tenths of an eV or, in the widest, by over 2 eV, so levels may lie further from one edge or both than is given, and one just inside the true gap may be missed. The edges' error also passes into the formation energies of charged states, and of those with a shallow or localised carrier.", "The remaining notes are on the crystal's structure and ground state.", "Another structure of this formula, one from Alexandria in space group Pna2_1, lies 8 meV per atom below the crystal."], "on_the_method": {"known_error": "This sort of defect wasn't checked systematically, but donors' levels deeper than 0.1 eV were 0.4 eV from measured ones on average, and anion vacancies' 0.6 eV; formation energies were 0.5 eV off for Schottky and Frenkel pairs, nearly all in halides, and a like calculation of neutral oxygen vacancies was 0.8 eV off."}}, "run_times": {"this_property": ["Our DFT code, r²SCAN single point, 2 runs (4 atoms): 5 s (108 k-points) and 8 s (500 k-points) on 4 vCPUs (AMD EPYC).", "Our DFT code, r²SCAN single point with band energies, 2 runs (4 atoms, 108 k-points): 4 s (bands at 3 k-points) and 6 s (bands at 68 k-points) on 4 vCPUs (AMD EPYC).", "Our DFT code, HSE06 single point (4 atoms, 108 k-points): 12 s on 16 vCPUs (AMD EPYC).", "Our DFT code, r²SCAN single point with band energies (4 atoms, 196 k-points, bands at 4 k-points): 4 s on 4 vCPUs (AMD EPYC).", "Our DFT code, r²SCAN DFPT Γ-point phonons, permittivity and Born charges with their ground state (4 atoms, 196 k-points, further k-points of its own for the field's response): 30 s on 4 vCPUs (AMD EPYC).", "pydefect, finite-size charge corrections, 30 runs: 2 to 3 s each on 4 vCPUs, summing to 64 s.", "Its runs, timed or not, include those on the perfect crystal, and any on an element, but not those behind its hull of competing phases."]}}